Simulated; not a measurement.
{"formula": "AgInTe2", "space_group": "P-4m2", "property": "Raman spectrum", "method": {"name": "harmonic modes at Γ, from force constants by displacements in r²SCAN+rVV10, and Born charges and Raman tensors by perturbation theory in r²SCAN, with Placzek's formula for a powder's areas at 532 nm and 300 K, off resonance", "program": "The DFT code, with our own scripts for the modes, their symmetries and their areas", "known_error": "In our tests on 40 insulators, half of 110 measured Raman lines were met within 1.4%, and nine in ten within 7%."}, "notes": ["Strongest means of largest area. Widths aren't calculated, and a narrow line may stand taller.", "Only a few kinds of bond are examined in naming a mode's motion, so it may also stretch others.", "Stability away from Γ wasn't calculated.", "The values leave out spin–orbit coupling.", "The remaining notes are on the crystal's structure and ground state.", "The ground state's two gaps alone don't show whether spin–orbit coupling has inverted the bands.", "r²SCAN+rVV10 puts Cu's and Ag's filled d levels too high, so such a compound's gap is typically 0.6 to 1.1 eV too narrow, and can close.", "With spin–orbit coupling a gap in r²SCAN+rVV10 is usually too narrow, unless the bands are inverted, so it needn't be nearer the real one than the gap without."], "caution": "Some of these results are doubtful; see the notes after them.", "structure": {"cell": {"a": 4.518, "c": 6.544}, "sites": [["Ag", "1a", 0, 0, 0], ["In", "1c", 0.5, 0.5, 0.5], ["Te", "2g", 0, 0.5, 0.2431]], "relaxed_in": "r²SCAN+rVV10", "starting_structure": "a calculated one from the Alexandria database"}, "values": {"lines_allowed_by_symmetry": 6, "strongest_line_cm-1": null, "strongest_line_percent_of_area": null, "strongest_line_efficiency_1e-9_per_cm_per_sr": null, "total_efficiency_1e-9_per_cm_per_sr": null, "lines": [{"frequency_cm-1": 28, "symmetry": "E", "area_percent_of_strongest": null, "kinetic_energy_and_motion": "Te 40%, Ag 33%, In 27%"}, {"frequency_cm-1": 106, "symmetry": "B2", "area_percent_of_strongest": null, "kinetic_energy_and_motion": "Ag 77%; stretches Ag–Te"}, {"frequency_cm-1": 133, "symmetry": "A1", "area_percent_of_strongest": null, "kinetic_energy_and_motion": "Te 100%"}, {"frequency_cm-1": 133, "symmetry": "E", "area_percent_of_strongest": null, "kinetic_energy_and_motion": "Te 53%, Ag 44%; stretches Ag–Te"}, {"frequency_cm-1": 157, "symmetry": "E", "area_percent_of_strongest": null, "kinetic_energy_and_motion": "Te 53%, In 46%; stretches In–Te"}, {"frequency_cm-1": 177, "symmetry": "B2", "area_percent_of_strongest": null, "kinetic_energy_and_motion": "In 68%, Te 32%; stretches In–Te"}], "optical_modes_by_where_symmetry_allows_them": {"Raman": "A1", "Raman and infrared": "2B2 + 3E"}, "mean_electronic_permittivity": null}, "ground_state": {"method": "r²SCAN+rVV10", "program": "dft", "energy_above_hull_meV_per_atom": 10, "magnetic_order": "none"}, "notes_on_the_results": {"notes": ["In r²SCAN+rVV10 the crystal has almost no gap, so any laser would be in resonance.", "In r²SCAN+rVV10 the least direct gap is only 0.26 eV, under our limit of 0.3 eV, below which the response to a field may not be converged.", "In r²SCAN+rVV10 the least direct gap is only 0.26 eV, under our limit of 0.7 eV, below which a response of third order depends strongly on the gap, and may not be converged. So the lines' areas, the permittivity and any longitudinal frequency are unsettled, and nothing that rests on them counts as a value.", "Its lines under 50 cm⁻¹ aren't counted among the strongest, in the shares or in the efficiencies. They lie close to the laser's own line, and their areas go nearly as the inverse square of an unsure frequency. As calculated, and in percent of the strongest line above 50 cm⁻¹, the area is 1 at 28 cm⁻¹.", "By the unsettled areas, the line of largest area above 50 cm⁻¹, at 133 cm⁻¹ and of symmetry A1, has an efficiency of 40667 × 10⁻⁹ per cm and steradian, and 73% of the area of all the transverse lines above 50 cm⁻¹. Together, they have 55782 × 10⁻⁹ per cm and steradian.", "A spectrum might not resolve the strongest and the line at 133.0 cm⁻¹. As one line, they would have an efficiency of 50583 × 10⁻⁹ per cm and steradian, but only vibrations that symmetry makes equal count as one line here.", "In the vibration at 133 cm⁻¹, with the largest move of an atom taken as 0.1 Å, the first-order changes of length include +0.06 Å for Ag–Te (2.76 Å long) and −0.06 Å for In–Te (2.82 Å long).", "With a least direct gap of only 0.26 eV in r²SCAN+rVV10, the Raman strengths are rough, and in our test a gap of 1.2 eV gave ZnO the wrong strongest line. They grow fast as a gap narrows, so any error in the gap shows in them, and a laser of 2.33 eV that is near the real gap, or above it, gives other strengths, by resonance.", "Polar modes are given at their transverse frequencies, with only the Raman area that is scattered within about 15 cm⁻¹ of those. Their longitudinal and oblique waves scatter at other frequencies, up to 187 cm⁻¹, and are left out of the lines, the total and the shares.", "The remaining notes are on the crystal's structure and ground state.", "The crystal lies 10 meV per atom above another structure of this formula, a measured one (COD 1509412) in space group I-42d."]}, "run_times": {"this_property": ["r²SCAN+rVV10 finite-difference Γ-point phonons with their ground state (4 atoms, 256 k-points): 26 s on 16 vCPUs (AMD EPYC).", "r²SCAN+rVV10 finite-difference Γ-point phonons with their ground state (4 atoms, 1,210 k-points): 71 s on 16 vCPUs (AMD EPYC).", "r²SCAN DFPT permittivity and Born charges with their ground state (4 atoms, 256 k-points, 1,372-point k-mesh for the density and further k-points of its own for the field's response): 90 s on 4 vCPUs (AMD EPYC).", "r²SCAN DFPT Raman tensors and χ⁽²⁾ with their ground state (4 atoms, 100 k-points, 1,521-point k-mesh for the density and further k-points of its own for the field's response): 5.2 min on 16 vCPUs (AMD EPYC).", "Together these used 1.9 vCPU-hours."]}}